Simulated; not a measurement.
{"title": "HCl breaking the last Si–O back bond of (*O)SiCl₃, on α-cristobalite SiO₂(101) with 4.9 Cl per nm² (after 2 HCl)", "sort": "cleavage of the last back bond", "process": "chemical etching, by neutral molecules or atoms in a vacuum, with no ions, light or solvent", "equation": "(*O)SiCl₃ + HCl(g) → *OH + SiCl₄(g)", "notation": "A star marks an atom that is bound to the rest of the solid, a dot a dangling bond, and (g) one molecule or atom in the gas.", "surface": "α-cristobalite SiO₂(101) with 4.9 Cl per nm². The surface had already been through (*O)₃SiCl + HCl(g) → (*O)₂SiCl₂ + *OH. Then came (*O)₂SiCl₂ + HCl(g) → (*O)SiCl₃ + *OH. Each earlier step gave the lowest such product that a search found, whatever its barrier.", "molecules": ["HCl, hydrogen chloride"], "series": [{"series": "A molecule breaks one of a surface atom's bonds (the proton's relay: none; the surface: α-cristobalite SiO₂(101) with 4.9 Cl per nm²; the site: 1; the bond: to *O (a back bond); the atom's end groups: Cl₃; the atom's bonds to the solid: 1; the earlier steps: 2 × HCl)", "what_changes": "the etchant", "here": "HCl"}, {"series": "A molecule breaks one of a surface atom's bonds (the etchant: HCl; the surface: α-cristobalite SiO₂(101) with 4.9 Cl per nm²; the site: 1; the bond: to *O (a back bond); the atom's end groups: Cl₃; the atom's bonds to the solid: 1; the earlier steps: 2 × HCl)", "what_changes": "the proton's relay", "here": "none"}, {"series": "A molecule breaks one of a surface atom's bonds (the etchant: HCl; the proton's relay: none; the atom's end groups: Cl₃; the atom's bonds to the solid: 1; the earlier steps: 2 × HCl; the kind of bond: one to the solid)", "what_changes": "the surface and its site", "here": "α-cristobalite SiO₂(101) with 4.9 Cl per nm²; site 1; (*O)SiCl₃; bond to *O (a back bond)"}, {"series": "A molecule breaks one of a surface atom's bonds (the etchant: HCl; the proton's relay: none; the surface: α-cristobalite SiO₂(101) with 4.9 Cl per nm²; the site: 1; the atom's end groups at first: Cl; the kind of bond: one to the solid; the earlier steps' gas: HCl)", "what_changes": "the number of earlier steps on that atom", "here": "2, (*O)SiCl₃, bond to *O (a back bond)"}, {"series": "A molecule breaks one of a surface atom's bonds (the etchant: HX; the proton's relay: none; the surface: α-cristobalite SiO₂(101) with 4.9 X per nm²; the site: 1; the bond: to *O (a back bond); the atom's end groups: X₃; the atom's bonds to the solid: 1; the earlier steps: 2 × HX)", "what_changes": "the halogen X", "here": "Cl"}], "method": {"slab": "The slab was cut from the bulk crystal, with two sheets of tetrahedra. Its lowest layers are held at the bulk's places, and their cut bonds are capped with H. Its top was annealed with the learned potential PET-MAD-S 1.6, and r²SCAN+rVV10 then chose among several forms. For this record DFT relaxed all but the 40 held atoms of the slab's 108 (Si₃₂H₁₀O₅₆Cl₁₀), in a periodic cell of 12.86 by 12.86 Å at 99° (1.63 nm²) that is 25 Å high. The cell's sides and the held atoms' places were set beforehand, with our DFT code, another plane-wave PAW code.", "dft": "Plane-wave PAW DFT in VASP 6.6.1, with a cutoff of 500 eV, the Γ point alone, Gaussian smearing of 0.01 eV and a dipole correction. Each gas is one molecule in a box, at the same cutoff. The PAW datasets are VASP's Cl_h, H_GW, O_GW_new and Si, whose projectors are applied in real space on slabs. Structures were converged on r²SCAN+rVV10's own forces, to 0.03 eV/Å unless a doubt says otherwise, by our optimiser, in which a learned potential only chooses the next point. Each energy is then a single point from a fresh start, with its total moment held at a whole number. Where a closed shell on a slab had orbitals that polarise easily, or a narrow gap, a start with opposed moments was tried too, and a triplet if that won, if the gap was narrow or, in r²SCAN+rVV10, if one atom had filled and empty levels close together. A molecule with a small gap was tried at other total moments. Other methods began from r²SCAN+rVV10's moments, and on a slab kept an open shell's total. The lowest state is given, and that search can miss a lower one. The values in HSE06-D3(BJ), rev-vdW-DF2 and RPBE are such single points on r²SCAN+rVV10's structures, and not those methods' own minima or saddles. RPBE has no dispersion term, so can put a state that dispersion binds, as it does a large adsorbed molecule, far too high. Short launches in RPBE start each run, seed its spins, and print the charges of r²SCAN+rVV10's orbitals, which they then hold still. Their energies and forces, of which VASP can warn, aren't used. HSE06's exact exchange is on VASP's coarser grid (PRECFOCK = Fast), which by an estimate puts about 1% of such cases off by 0.02 to 0.05 eV, or over 10% of a small value.", "search": "Paths were searched with the potential PET-MAD (PET-MAD-S 1.6, learned from r²SCAN without spin), with D3(BJ) added. From 1 choice of reacting atoms it relaxed 109 poses with the bonds half made, tried to climb from 15 of them to saddles, and drove the bonds from 10 other starts, and found 24 paths, repeats included. 5 of the lowest paths were then tried in DFT. The record gives one that runs downhill from the gas if there is one, and otherwise the lowest, preferring those without side reactions. Each saddle has a negative curvature in DFT, and was followed down on both sides. A lower path, or another reaction altogether, may exist. Any barrier between the gas and the path's start wasn't searched for in DFT. Beside those counts, a second search from 31 new starts, with another learned potential, offered DFT two further paths. The lowest product was also sought by a second search, from new starts.", "clusters": "A value “on a cluster” is the slab's in HSE06-D3(BJ), plus the named method's less HSE06-D3(BJ)'s on H8Cl4O2Si3, which is cut from each structure around the reacting atoms, with H on its 6 cut bonds. A gas is its own cluster. Those runs are PySCF's, all-electron and scalar-relativistic (X2C), with density fitting and no counterpoise correction. The functionals are in x2c-TZVPPall with added diffuse functions, and the VV10 and rVV10 terms are evaluated on densities that were converged without them. CCSD(T) is on restricted Hartree–Fock orbitals in x2c-TZVPPall, with a frozen core, and without the empty natural orbitals that MP2 and HSE06 hardly fill. MP2 adds those orbitals and the step to x2c-QZVPPall with diffuse functions, without extrapolating. Whatever the cluster leaves out, such as most of a molecule's binding by dispersion, stays the hybrid's. As a test of the cut, the change from r²SCAN+rVV10 to HSE06-D3(BJ) in the barrier differs by 0.02 eV between cluster and slab, or 1% of that value. In six steps of deposition, ωB97M-V's values on a cluster lay a mean 0.07 eV (6%) from its values on the whole slab in our DFT code, mostly binding more, and 0.19 eV (25%) for one adsorption.", "zero_point_terms": "They are harmonic, from the vibrations of 8 atoms at and around the reacting bonds, with all the others held. DFT's are from central differences of 0.03 Å, which soften the turning of an X–H, so that a free H₂'s or HF's reads up to about 200i cm⁻¹. "}, "known_errors": ["Where 17 saddles from the same search were set against experiments, mostly for small molecules on silicon and metals, r²SCAN+rVV10's energy from the gas was off by 0.38 eV on average (70% of their mean size), and too low in 16. Against seven measured activation energies of eliminations from silanes, halodisilanes and germanes in the gas, r²SCAN+rVV10 with zero-point terms was off by 0.18 eV on average (8%), and missed our mark on the changes between like reactions (0.28 eV off, or about 100% of their mean size). On those molecules ωB97M-V (7%) and CCSD(T) (5%) met our marks. The highest step of one atom's removal didn't predict the measured activation energies of eight whole etches of Si and SiO₂, and missed our mark. Three of those, all by halogens or their atoms, had a stage for which no path to a stable product was found, and the other five were off by 0.8 eV on average (about 80%). These checks, and any counts of repeated searches, are from calculations in our DFT code, another code. The quickest 26 of 28 steps that were searched afresh in both codes had the same sort of outcome, though in one a search found only a part of the path. Their r²SCAN+rVV10 barriers and other energies differed by a mean 0.018 eV (under 2%), and by at most 0.05 eV but for two reaction energies (0.13 and 0.28 eV), whose searches probably found different products. The other 2 weren't compared.", "In a random 44 steps with a whole barrier, a harder search from another seed moved that by a mean 0.04 eV (3%), and lowered no highest saddle by over 0.05 eV, but in two it found only a barrier 0.3 or 0.5 eV (5 or 48%) higher. Of eight with a partial or stray path, it lowered one by 1.05 eV (75% of those barriers' mean). Of 11 with no barrier, it gave a saddle in one. ", "Energies are electronic ones, extrapolated to no smearing, with no zero-point, thermal or entropy terms and no spin–orbit coupling. They hold for this slab and coverage, and the slab's size wasn't varied for this case.", "A surface that earlier steps prepared may not be in its lowest form. "], "reacting_bonds": {"mechanism_searched": "The reacting Si atom gains Cl, and the O atom from which it parts gains H.", "site_and_mechanism": "directly", "bonds_to_form": ["Si81–Cl109", "O85–H110"], "bonds_to_break": ["Cl109–H110", "Si81–O85"]}, "outcome": "One saddle was found on the path.", "values": [{"quantity": "barrier", "definition": "The energy of the saddle less that of the adsorbed complex. The path itself starts 0.30 eV above the latter, and no barrier between those two was calculated.", "eV": {"r²SCAN+rVV10": 1.47, "CCSD(T) on a cluster": 1.7, "HSE06-D3(BJ)": 1.47, "rev-vdW-DF2": 1.41, "RPBE": 2.01, "ωB97M-V on a cluster": 1.57}, "agreement": "The slab's 3 methods with dispersion span 0.06 eV, or 4% of r²SCAN+rVV10's value.", "zero_point_term_to_add_eV": {"r²SCAN+rVV10": 0.0}}, {"quantity": "saddle's energy from the gas", "definition": "The energy of the saddle less that of the reactants apart. It's negative where the saddle lies below the gas's level.", "eV": {"r²SCAN+rVV10": 1.26, "CCSD(T) on a cluster": 1.48, "HSE06-D3(BJ)": 1.24, "rev-vdW-DF2": 1.2, "RPBE": 2.06, "ωB97M-V on a cluster": 1.34}, "agreement": "The slab's 3 methods with dispersion agree on the sign, and span 0.06 eV, or 5% of r²SCAN+rVV10's value. RPBE, without dispersion, has the same sign as r²SCAN+rVV10.", "zero_point_term_to_add_eV": {"r²SCAN+rVV10": 0.03}}, {"quantity": "reverse barrier", "definition": "The energy of the saddle less that of the path's end.", "eV": {"r²SCAN+rVV10": 1.19, "CCSD(T) on a cluster": 1.32, "HSE06-D3(BJ)": 1.2, "rev-vdW-DF2": 1.16, "RPBE": 2.18, "ωB97M-V on a cluster": 1.24}, "agreement": "The slab's 3 methods with dispersion span 0.04 eV, or 3% of r²SCAN+rVV10's value.", "zero_point_term_to_add_eV": {"r²SCAN+rVV10": -0.1}}, {"quantity": "largest rise", "definition": "Each method's own largest rise from one state to a later one, between the reactants and the products, among the states that it calculated. In r²SCAN+rVV10 it's from the adsorbed complex to the saddle.", "eV": {"r²SCAN+rVV10": 1.47, "CCSD(T) on a cluster": 1.7, "HSE06-D3(BJ)": 1.47, "rev-vdW-DF2": 1.41, "RPBE": 2.06, "ωB97M-V on a cluster": 1.57}, "agreement": "The slab's 3 methods with dispersion span 0.06 eV, or 4% of r²SCAN+rVV10's value.", "zero_point_term_to_add_eV": {"r²SCAN+rVV10": 0.0}}, {"quantity": "adsorption energy", "definition": "The energy of the adsorbed complex less that of the reactants apart. It's negative where the gas binds, before it reacts. Only places near the reacting sites were searched.", "eV": {"r²SCAN+rVV10": -0.21, "CCSD(T) on a cluster": -0.22, "HSE06-D3(BJ)": -0.23, "rev-vdW-DF2": -0.21, "RPBE": 0.06, "ωB97M-V on a cluster": -0.22}, "agreement": "The slab's 3 methods with dispersion agree on the sign, and span 0.02 eV, or 10% of r²SCAN+rVV10's value. RPBE, without dispersion, has the opposite sign to r²SCAN+rVV10.", "zero_point_term_to_add_eV": {"r²SCAN+rVV10": 0.03}}, {"quantity": "reaction energy", "definition": "The energy of the products apart less that of the reactants apart. It's negative where the step releases energy. The surface after was relaxed from this path's end, and may not be in its lowest form.", "eV": {"r²SCAN+rVV10": 0.47, "CCSD(T) on a cluster": 0.64, "HSE06-D3(BJ)": 0.54, "rev-vdW-DF2": 0.39, "RPBE": -0.51, "ωB97M-V on a cluster": 0.6}, "agreement": "The slab's 3 methods with dispersion agree on the sign, and span 0.15 eV, or 32% of r²SCAN+rVV10's value. RPBE, without dispersion, has the opposite sign to r²SCAN+rVV10.", "zero_point_term_to_add_eV": {"r²SCAN+rVV10": 0.11}}, {"quantity": "reaction energy to the lowest product found", "definition": "The same equation's energy, to the lowest product of a separate search over sites and conformers, which a learned potential proposed and DFT relaxed. No path to that product was calculated. This case's series take this value. Its route or site: directly. In it O85 is bonded to H110 and Si61; H110 is bonded to O85.", "eV": {"r²SCAN+rVV10": 0.4, "HSE06-D3(BJ)": 0.44, "rev-vdW-DF2": 0.35, "RPBE": -0.55}, "agreement": "The slab's 3 methods with dispersion agree on the sign, and span 0.09 eV, or 23% of r²SCAN+rVV10's value. RPBE, without dispersion, has the opposite sign to r²SCAN+rVV10."}, {"quantity": "reaction energy before anything leaves", "definition": "The energy of the path's end less that of the reactants apart.", "eV": {"r²SCAN+rVV10": 0.07, "CCSD(T) on a cluster": 0.16, "HSE06-D3(BJ)": 0.04, "rev-vdW-DF2": 0.04, "RPBE": -0.12, "ωB97M-V on a cluster": 0.1}, "agreement": "The slab's 3 methods with dispersion agree on the sign, and span 0.03 eV. RPBE, without dispersion, has the opposite sign to r²SCAN+rVV10.", "zero_point_term_to_add_eV": {"r²SCAN+rVV10": 0.13}}, {"quantity": "desorption energy of what leaves", "definition": "The energy of the products apart less that of the path's end. It includes the surface's relaxation afterwards, and no barrier to it was searched for.", "eV": {"r²SCAN+rVV10": 0.4, "CCSD(T) on a cluster": 0.48, "HSE06-D3(BJ)": 0.5, "rev-vdW-DF2": 0.35, "RPBE": -0.39, "ωB97M-V on a cluster": 0.5}, "agreement": "The slab's 3 methods with dispersion agree on the sign, and span 0.15 eV, or 38% of r²SCAN+rVV10's value. RPBE, without dispersion, has the opposite sign to r²SCAN+rVV10.", "zero_point_term_to_add_eV": {"r²SCAN+rVV10": -0.02}}], "rate_constants": {"about": "log₁₀ of rates in s⁻¹ over one saddle at one site, by harmonic transition-state theory. Each takes its method's energies, and r²SCAN+rVV10's quantum vibrations of the atoms that the zero-point terms cover, with those under 50 cm⁻¹ raised to that. The spread is that of the methods with dispersion. It isn't the whole error, since tunnelling, other paths, anharmonic motion and the other atoms' entropy are left out. None is given where a barrier is too low for the theory, or from a molecule that the method binds by under 3kT. They haven't been checked against measurements, and aren't rates of growth or etching.", "tables": [{"of": "From the gas over the saddle. It's for a free site and an ideal gas at 1 Torr, and holds while adsorbed molecules mostly desorb again. None is given where they would mostly fill the site.", "rates": [{"celsius": 25, "log10_per_second": {"r²SCAN+rVV10": -19.4, "CCSD(T) on a cluster": -23.3, "HSE06-D3(BJ)": -19.1, "rev-vdW-DF2": -18.5, "RPBE": -33.0, "ωB97M-V on a cluster": -20.9}, "spread_in_decades": 4.8}, {"celsius": 250, "log10_per_second": {"r²SCAN+rVV10": -10.2, "CCSD(T) on a cluster": -12.4, "HSE06-D3(BJ)": -10.1, "rev-vdW-DF2": -9.7, "RPBE": -18.0, "ωB97M-V on a cluster": -11.1}, "spread_in_decades": 2.7}, {"celsius": 600, "log10_per_second": {"r²SCAN+rVV10": -5.3, "CCSD(T) on a cluster": -6.6, "HSE06-D3(BJ)": -5.2, "rev-vdW-DF2": -5.0, "RPBE": -9.9, "ωB97M-V on a cluster": -5.8}, "spread_in_decades": 1.6}]}, {"of": "From the adsorbed complex over the saddle. The molecule can desorb instead, so this doesn't rank gases by how readily they react.", "rates": [{"celsius": 25, "log10_per_second": {"r²SCAN+rVV10": -13.7, "CCSD(T) on a cluster": -17.7, "HSE06-D3(BJ)": -13.8, "rev-vdW-DF2": -12.9, "RPBE": null, "ωB97M-V on a cluster": -15.4}, "spread_in_decades": 4.8}, {"celsius": 250, "log10_per_second": {"r²SCAN+rVV10": -3.4, "CCSD(T) on a cluster": -5.7, "HSE06-D3(BJ)": -3.4, "rev-vdW-DF2": -2.9, "RPBE": null, "ωB97M-V on a cluster": -4.3}, "spread_in_decades": 2.8}]}, {"of": "Backwards from the path's end over the saddle. The molecule can desorb instead, so this doesn't rank gases by how readily they react.", "rates": [{"celsius": 25, "log10_per_second": {"r²SCAN+rVV10": -6.6, "CCSD(T) on a cluster": -8.9, "HSE06-D3(BJ)": -6.9, "rev-vdW-DF2": -6.3, "RPBE": null, "ωB97M-V on a cluster": -7.6}, "spread_in_decades": 2.6}, {"celsius": 250, "log10_per_second": {"r²SCAN+rVV10": 1.2, "CCSD(T) on a cluster": -0.2, "HSE06-D3(BJ)": 1.0, "rev-vdW-DF2": 1.4, "RPBE": null, "ωB97M-V on a cluster": 0.6}, "spread_in_decades": 1.6}, {"celsius": 600, "log10_per_second": {"r²SCAN+rVV10": 5.3, "CCSD(T) on a cluster": 4.5, "HSE06-D3(BJ)": 5.2, "rev-vdW-DF2": 5.4, "RPBE": null, "ωB97M-V on a cluster": 5.0}, "spread_in_decades": 0.9}]}]}, "states": {"about": "All of these are r²SCAN+rVV10's, unless a key names another method. An atom's number is its place in the cell, and a bonded neighbour is any atom within about 1.3 times the sum of the covalent radii, which at a saddle can be a mere contact. Energies count from the surface before the step, with any arriving gas far away. An imaginary wavenumber is from DFT's curvature along a direction that the optimiser's model gave, so its size is roughly a lower limit. Stiff vibrations are the harmonic ones above 1300 cm⁻¹, of the atoms around the reacting bonds alone. A slab's gap and edges are those of the whole thin slab at its k-points, surface states and underside included, so they aren't the material's own. Where a molecule has no bound empty level, its LUMO is a state of its box. The dipole is the whole cell's, and is positive where its positive end is on top. Bader's charges are from VASP's smooth valence density, in basins that critic2 found, and in tests lay up to 0.23 e from those of our DFT code (about 6% of Si's, and 10% of H's). ", "in_order": [{"state": "the surface before the step", "is": "a minimum", "lengths_Å": {"Si81–O85": 1.62}, "bonded_neighbours_Å": {"Si81": "O85 1.62, Cl101 2.01, Cl105 2.02, Cl107 2.03", "O85": "Si81 1.62, Si61 1.63"}, "bader_charges_e": {"Si81": 3.0, "O85": -1.62}, "gap_eV": {"r²SCAN+rVV10": 6.57, "HSE06-D3(BJ)": 7.47}, "band_edges_from_the_vacuum_eV": {"r²SCAN+rVV10": {"highest_filled": -8.27, "lowest_empty": -1.7}, "HSE06-D3(BJ)": {"highest_filled": -8.94, "lowest_empty": -1.47}}, "dipole_e_Å": -0.5, "angles_deg": {"Si81–O85–Si61": 143}}, {"state": "the arriving gas", "is": "a molecule of HCl", "lengths_Å": {"Cl109–H110": 1.28}, "stiff_vibrations_per_cm": [2979], "bonded_neighbours_Å": {"Cl109": "H110 1.28", "H110": "Cl109 1.28"}, "bader_charges_e": {"Cl109": -0.3, "H110": 0.3}, "homo_lumo_gap_eV": {"r²SCAN+rVV10": 7.79, "HSE06-D3(BJ)": 8.3}}, {"state": "the adsorbed complex", "is": "a minimum off the path, the lowest that was found with the gas whole, which may lie at another site", "energy_eV": -0.21, "lengths_Å": {"Cl109–H110": 1.28, "H110–Cl102": 2.5, "Cl109–Cl99": 3.76}, "stiff_vibrations_per_cm": [2870], "bonded_neighbours_Å": {"Cl99": "Si75 2.01", "Cl102": "Si82 2.03", "Cl109": "H110 1.28", "H110": "Cl109 1.28"}, "bader_charges_e": {"Cl99": -0.75, "Cl102": -0.74, "Cl109": -0.34, "H110": 0.33, "sum over the atoms from the gas": -0.01}, "gap_eV": {"r²SCAN+rVV10": 6.34, "HSE06-D3(BJ)": 7.29}, "dipole_e_Å": -0.6}, {"state": "the path's start", "is": "a minimum", "energy_eV": 0.09, "lengths_Å": {"Si81–Cl109": 3.62, "O85–H110": 3.18, "Cl109–H110": 1.29, "Si81–O85": 1.63}}, {"state": "the saddle", "is": "a saddle", "energy_eV": 1.26, "lengths_Å": {"Si81–Cl109": 2.17, "O85–H110": 1.21, "Cl109–H110": 2.57, "Si81–O85": 1.79}, "angles_deg": {"H110–Cl109–Si81": 62, "O85–Si81–Cl109": 87, "Cl109–H110–O85": 85, "Si81–O85–H110": 109}, "imaginary_wavenumber_per_cm": 466, "stiff_vibrations_per_cm": [1322, 1416], "bonded_neighbours_Å": {"Si81": "O85 1.79, Cl101 2.07, Cl107 2.11, Cl105 2.16, Cl109 2.17", "O85": "H110 1.21, Si61 1.66, Si81 1.79", "Cl109": "Si81 2.17", "H110": "O78 1.21, O85 1.21"}, "bader_charges_e": {"Si81": 2.92, "O85": -1.57, "Cl109": -0.74, "H110": 0.69}, "gap_eV": {"r²SCAN+rVV10": 4.93, "HSE06-D3(BJ)": 5.86}, "dipole_e_Å": -1.05, "other_bonds_since_the_reactants": "O78–H110 formed"}, {"state": "the path's end", "is": "a minimum", "energy_eV": 0.07, "lengths_Å": {"Si81–Cl109": 2.02, "O85–H110": 0.97, "Cl109–H110": 3.37, "Si81–O85": 3.46}, "stiff_vibrations_per_cm": [3643], "bonded_neighbours_Å": {"Si81": "Cl105 2.01, Cl109 2.02, Cl101 2.02, Cl107 2.04", "O85": "H110 0.97, Si61 1.61", "Cl109": "Si81 2.02", "H110": "O85 0.97"}, "bader_charges_e": {"Si81": 2.9, "O85": -1.48, "Cl109": -0.72, "H110": 0.68}, "gap_eV": {"r²SCAN+rVV10": 6.58, "HSE06-D3(BJ)": 7.48}, "dipole_e_Å": -0.47}, {"state": "the surface after the step", "is": "a minimum", "lengths_Å": {"O85–H110": 0.97}, "stiff_vibrations_per_cm": [3705], "bonded_neighbours_Å": {"O85": "H110 0.97, Si61 1.61", "H110": "O85 0.97"}, "bader_charges_e": {"O85": -1.49, "H110": 0.7}, "gap_eV": {"r²SCAN+rVV10": 6.7, "HSE06-D3(BJ)": 7.68}, "band_edges_from_the_vacuum_eV": {"r²SCAN+rVV10": {"highest_filled": -8.52, "lowest_empty": -1.81}, "HSE06-D3(BJ)": {"highest_filled": -9.24, "lowest_empty": -1.56}}, "dipole_e_Å": -0.6}, {"state": "the leaving gas", "is": "a molecule of SiCl₄", "lengths_Å": {"Si81–Cl109": 2.02}, "bonded_neighbours_Å": {"Si81": "Cl101 2.02, Cl109 2.02, Cl105 2.02, Cl107 2.02", "Cl109": "Si81 2.02"}, "bader_charges_e": {"Si81": 2.9, "Cl109": -0.73}, "homo_lumo_gap_eV": {"r²SCAN+rVV10": 7.12, "HSE06-D3(BJ)": 7.91}}]}, "structures": {"about": "Positions in Å of the reacting groups and the atoms that hold them, with the vacuum along +z. The minima and saddles are r²SCAN+rVV10's. The slab is periodic in its plane, so two bonded atoms may be printed a cell apart.", "the path's start": "Si61 7.62 13.97 11.78; O78 3.95 13.28 12.38; Si81 7.14 12.76 14.55; O85 6.88 13.19 13.00; Cl101 7.42 14.33 15.78; Cl105 8.81 11.65 14.78; Cl107 5.55 11.61 15.09; Cl109 4.27 14.87 15.20; H110 4.08 14.22 14.10", "the saddle": "Si61 7.57 13.99 11.80; O78 4.35 12.79 12.03; Si81 6.47 13.16 14.67; O85 6.49 13.35 12.89; Cl101 7.41 14.40 16.04; Cl105 8.25 11.93 14.55; Cl107 5.29 11.47 15.12; Cl109 4.73 14.45 14.68; H110 5.36 13.28 12.48", "the path's end": "Si61 7.53 13.99 11.80; O78 3.98 13.08 12.29; Si81 6.50 12.35 16.27; O85 6.63 13.33 12.95; Cl101 6.35 11.73 18.19; Cl105 8.25 11.71 15.50; Cl107 4.94 11.54 15.24; Cl109 6.38 14.36 16.19; H110 5.70 13.59 12.99"}, "run_times": ["search for the lowest product with the learned potential PET-MAD and D3(BJ), 3 runs (106 to 110 atoms): 230 to 451 s each on 16 vCPUs (AMD EPYC).", "relaxations with the learned potential PET-MAD and D3(BJ) (108 atoms): 493 s on 8 vCPUs (AMD EPYC).", "search for the step's paths with the learned potential PET-MAD and D3(BJ) (110 atoms): 1,658 s on 16 vCPUs (AMD EPYC).", "starts for a second search with the learned potential PET-MAD and D3(BJ) (110 atoms): 353 s on 8 vCPUs (AMD EPYC).", "searches for saddles and their ends with a learned potential, and not DFT (110 atoms): 55 s on one shared H100.", "single points on a second search's paths with the learned potential PET-MAD and D3(BJ) (110 atoms): 80 s on 4 vCPUs (AMD EPYC).", "first guesses at the step's saddles with the learned potential PET-MAD and D3(BJ) (110 atoms): 375 s on 16 vCPUs (AMD EPYC).", "relaxations with a learned potential, and not DFT (105 atoms): 21 s on one shared H100.", "checks of the proposed structures with the learned potential PET-MAD and D3(BJ) (110 atoms): 29 s on 8 vCPUs (AMD EPYC).", "single points of a molecule or a capped cluster in HSE06-D3(BJ), ωB97M-V, r²SCAN+rVV10, in a triple-zeta basis, in PySCF, 7 runs (2 to 17 atoms): 6 to 270 s each on 8 vCPUs (AMD EPYC, Intel Xeon).", "CCSD(T) of a molecule or a capped cluster in a triple-zeta basis, with MP2 in a quadruple-zeta one, in PySCF, 4 runs (15 to 17 atoms): 468 to 1,093 s each on 16 vCPUs (Intel Xeon).", "CCSD(T) of a molecule or a capped cluster in a triple-zeta basis, with MP2 in a quadruple-zeta one, in PySCF, 3 runs (2 to 12 atoms): 8 to 48 s each on 8 vCPUs (AMD EPYC, Intel Xeon)."]}